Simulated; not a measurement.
{"formula": "Bi4TaO8Cl", "space_group": "P4/mmm", "property": "Bader charges", "method": {"name": "r²SCAN, with Bader's analysis of the density", "program": "our DFT code", "known_error": "In our tests on over 100 crystals, our DFT code's and VASP's mean charges of an element differed by 0.01 e in the median, and by about 0.3 e at most, in perchlorates, where our DFT code's match a calculation with all the electrons."}, "notes": ["Sites are numbered by element in the order of the structure's list, and are given only where an element's atoms differ by 0.05 e or more.", "A Bader charge is not an oxidation state: in a salt it's usually smaller, and in an alloy it also counts how the atoms share the space.", "Our own script averages the atoms' charges, and gives any maximum of the density on a bond between two like atoms of a non-metal or metalloid to those atoms.", "The values leave out spin–orbit coupling.", "The remaining notes are on the crystal's structure and ground state.", "A real form can lie above another if it is made at high pressure or temperature. DFT can also misrank two forms, as r²SCAN puts rutile above anatase, and hcp Co above bcc.", "The gap in r²SCAN is typically 20 to 30% too narrow, by our tests.", "With spin–orbit coupling a gap in r²SCAN is usually too narrow, so it needn't be nearer the real one than the gap without."], "values": {"mean_charges_e": {"Bi": 1.95, "Ta": 3.05, "O": -1.26, "Cl": -0.78}, "charges_of_unlike_sites_e": {"Bi1": 1.9, "Bi2": 2.01, "O1": -1.31, "O2": -1.29, "O3": -1.22}, "mean_basin_volumes_Å3": {"Bi": 18.7, "Ta": 8.6, "O": 12.5, "Cl": 28.5}}, "structure": {"cell": {"a": 3.876, "c": 14.092}, "sites": [["Bi", "2g", 0, 0, 0.3587], ["Bi", "2h", 0.5, 0.5, 0.1819], ["Ta", "1a", 0, 0, 0], ["O", "2f", 0, 0.5, 0], ["O", "2g", 0, 0, 0.1417], ["O", "4i", 0, 0.5, 0.2827], ["Cl", "1d", 0.5, 0.5, 0.5]], "relaxed_in": "r²SCAN", "starting_structure": "a calculated one from the Materials Project"}, "ground_state": {"method": "r²SCAN", "program": "our DFT code", "energy_above_hull_meV_per_atom": 68, "magnetic_order": "none"}, "notes_on_the_results": {"notes": ["The remaining notes are on the crystal's structure and ground state.", "The crystal lies 68 meV per atom above another structure of this formula, one from the Materials Project in space group Pbcn."]}, "run_times": {"this_property": ["Our DFT code, r²SCAN single point with Bader charges (14 atoms, 196 k-points): 15 s on 4 vCPUs (AMD EPYC)."]}}